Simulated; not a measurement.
{"formula": "Pd3PtAg2", "space_group": "P2_1/m", "property": "orbital make-up of the electronic states", "method": {"name": "r²SCAN, with Löwdin's projections of the states", "program": "our DFT code", "known_error": "In our tests on 61 crystals, our DFT code and VASP agreed within 0.05 eV on a centre and 1 point on a share nine times in ten, but another choice of orbitals often changes a share by 10 to 60% of itself, and typically moves a centre by 0.1 eV, or by 0.3 for an early metal's d and 0.7 for a metal's p."}, "notes": ["Our DFT code projects the states on free atoms' orbitals, made orthogonal by Löwdin's method, and our own script averages over energy, so counts and shares are approximate.", "A shell's centre is the mean energy of the middle 80% of its filled states, over all its element's atoms, and its marks are the means around their 10% and 90% points. Its count includes its share of the bonds, so a formally empty shell has one too.", "Energies are from the Fermi level, and states are counted down to −12 eV. A shell may have gaps between its marks, so its centre is a mean and needn't be a level. Weight in a distant band can pull a mark far out, and the centre too.", "Densities of states are of both spins, and are converged to about 5%, except beside narrow peaks and in dips. Those at the Fermi level are averaged over about 0.1 eV, so beside a steep edge they take in its tail.", "The rest of the states lies in shells that aren't named, such as most elements' outer s, or in no orbital, as between the atoms. Most metals' empty p shells aren't projected on, so their neighbours' counts and shares take in part of that weight.", "These states are calculated without spin–orbit coupling, which would split Pt 5d."], "structure": {"cell": {"a": 7.99, "b": 2.778, "c": 8.468, "beta": 90.85}, "sites": [["Pd", "2e", 0.1183, 0.25, 0.4125], ["Pd", "2e", 0.6216, 0.25, 0.0859], ["Pd", "2e", 0.6253, 0.25, 0.7497], ["Pt", "2e", 0.1287, 0.25, 0.7503], ["Ag", "2e", 0.1281, 0.25, 0.0831], ["Ag", "2e", 0.6271, 0.25, 0.4198]], "relaxed_in": "r²SCAN", "starting_structure": "a calculated one from the Alexandria database"}, "values": {"filled_shells": {"Pd 4d": {"electrons_per_atom": 9.3, "centre_eV": -2.25, "lower_mark_eV": -4.5, "upper_mark_eV": -0.5}, "Pt 5d": {"electrons_per_atom": 9.1, "centre_eV": -2.58, "lower_mark_eV": -5.1, "upper_mark_eV": -0.5}, "Ag 4d": {"electrons_per_atom": 9.8, "centre_eV": -4.26, "lower_mark_eV": -5.6, "upper_mark_eV": -2.1}}, "states_at_the_fermi_level_per_eV_per_atom": 0.93, "mean_states_per_eV_per_atom_in_ranges_from_the_fermi_level": {"−1.5 to 0 eV": 1.58, "−0.3 to 0 eV": 1.15, "0 to 0.3 eV": 0.62, "0 to 1.5 eV": 0.34}, "shares_at_the_fermi_level_percent": {"Pd 4d": 67, "Pt 5d": 21, "Ag 4d": 3, "the rest": 9}, "states_at_the_fermi_level_per_eV_per_atom_of_its_element": {"Pd 4d": 1.25, "Pt 5d": 1.16, "Ag 4d": 0.078}}, "ground_state": {"method": "r²SCAN", "program": "our DFT code", "energy_above_hull_meV_per_atom": 36, "magnetic_order": "none"}, "notes_on_the_results": {"notes": ["Within 1.5 eV of the Fermi level the density of states, per eV and atom and averaged over about 0.1 eV, is highest (1.97) at −0.65 eV. Within 1.5 eV of the Fermi level it is lowest (0.26) at the upper end of that range."]}, "run_times": {"this_property": ["Our DFT code, r²SCAN single point with density of states (12 atoms, 325 k-points, 1,728-point k-mesh for the density of states): 46 s on 16 vCPUs (AMD EPYC)."]}}